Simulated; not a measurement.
{"formula": "AuSn4", "space_group": "Ccce", "property": "core-level binding energy in X-ray photoemission", "of": {"line": "Au 4f7/2"}, "method": {"name": "HSE06 without the valence electrons' spin–orbit coupling, with a core electron lifted to the Fermi level on one atom in a supercell of 40 atoms, and the valence electrons relaxed (ΔSCF)", "program": "dft", "known_error": "In our tests without moments, this calculation in HSE06 put 15 measured lines of elements past Ti too low by 0.4 to 2.8 eV, so only differences between one element's crystals should be set against measurements."}, "notes": ["The energies are the calculation's own, with no measured line to set their scale. In the supercell, the DFT code's search for a lower state of the electrons was off. Satellites, vibrations and surfaces are left out.", "The remaining notes are on the crystal's structure and ground state.", "r²SCAN puts grey tin, the reference for Sn, about 0.1 eV per atom too far below white tin, the metal (against the real difference in Mehl et al., arXiv:2010.07168). So a metal's formation energy can be about 0.1 eV too high for each Sn atom, as our fit to measured intermetallics also finds, with a wide scatter. That changes its energy above the hull only where elemental Sn is a competing phase."], "structure": {"origin_choice": 2, "cell": {"a": 6.577, "b": 11.854, "c": 6.538}, "sites": [["Au", "4a", 0, 0.25, 0.25], ["Sn", "16i", 0.1647, 0.1194, 0.5852]], "relaxed_in": "r²SCAN", "starting_structure": "a calculated one from the Materials Project"}, "values": {"binding_energy_from_the_fermi_level_eV": 84.07, "counted_from": "the Fermi level"}, "ground_state": {"method": "r²SCAN", "program": "dft", "energy_above_hull_meV_per_atom": 85, "magnetic_order": "none"}, "notes_on_the_results": {"notes": ["The same calculation in plain r²SCAN gives 85.18 eV. Part of that difference is the core's own, and alike in all of the element's crystals."]}, "run_times": {"this_property": ["HSE06 single point (10 atoms, 128 k-points): 5.4 min on 16 vCPUs (AMD EPYC).", "HSE06 ΔSCF core-level binding energy from a ground state and a spin-polarised core-hole run (40 atoms, 32 k-points): 85 min on 32 vCPUs (Intel Xeon).", "r²SCAN single point (10 atoms, 128 k-points): 17 s on 4 vCPUs (AMD EPYC).", "r²SCAN ΔSCF core-level binding energy from a ground state and a spin-polarised core-hole run (40 atoms, 32 k-points): 3.2 min on 16 vCPUs (AMD EPYC).", "Together these used 48 vCPU-hours."]}}